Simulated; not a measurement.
{"formula": "InOF", "space_group": "Fddd", "property": "core-level binding energy in X-ray photoemission", "of": {"line": "In 3d5/2"}, "method": {"name": "HSE06 without the valence electrons' spin–orbit coupling, with a core electron taken out of one atom in a supercell of 48 atoms, and the valence electrons relaxed (ΔSCF)", "program": "dft", "known_error": "In our tests without moments, this calculation in HSE06 put 15 measured lines of elements past Ti too low by 0.4 to 2.8 eV, so only differences between one element's crystals should be set against measurements."}, "notes": ["The hole leaves the supercell charged. The DFT code adds 0.70 eV for its periodic images, with the electrons' permittivity of 3.4 to 3.5 that it gives in r²SCAN.", "Counted from the valence band's top, an energy tells as much of that top as of the atom's charge, and a spectrum that is counted from the Fermi level would lie higher.", "The energies are the calculation's own, with no measured line to set their scale. In the supercell, the DFT code's search for a lower state of the electrons was off. Satellites, vibrations and surfaces are left out.", "The remaining notes are on the crystal's structure and ground state.", "The gap of an oxide of Zn, Cd, In or tetravalent Sn in r²SCAN is often half the real one."], "structure": {"origin_choice": 2, "cell": {"a": 7.06, "b": 8.392, "c": 10.225}, "sites": [["In", "16f", 0.125, 0.4246, 0.125], ["O", "16g", 0.125, 0.125, 0.4884], ["F", "16c", 0, 0, 0]], "relaxed_in": "r²SCAN", "starting_structure": "a measured one from the Crystallography Open Database"}, "values": {"binding_energy_from_the_valence_band_top_eV": 439.57, "counted_from": "the valence band's top"}, "ground_state": {"method": "r²SCAN", "program": "dft", "energy_above_hull_meV_per_atom": 0, "magnetic_order": "none"}, "notes_on_the_results": {"notes": ["The same calculation in plain r²SCAN gives 442.58 eV. Part of that difference is the core's own, and alike in all of the element's crystals."]}, "run_times": {"this_property": ["HSE06 single point (12 atoms, 32 k-points): 11 s on 16 vCPUs (AMD EPYC).", "r²SCAN DFPT permittivity and Born charges with their ground state (12 atoms, 128 k-points, 128-point k-mesh for the field's response in a reduced basis): 2.4 min on 16 vCPUs (AMD EPYC).", "pydefect, image-charge correction: 2 s on 4 vCPUs (AMD EPYC).", "HSE06 ΔSCF core-level binding energy from a ground state and a spin-polarised core-hole run (48 atoms, 8 k-points): 12 min on 16 vCPUs (Intel Xeon).", "r²SCAN single point (12 atoms, 32 k-points): 3 s on 4 vCPUs (Intel Xeon).", "r²SCAN ΔSCF core-level binding energy from a ground state and a spin-polarised core-hole run (48 atoms, 8 k-points): 30 s on 16 vCPUs (AMD EPYC).", "Together these used 3.9 vCPU-hours."]}}